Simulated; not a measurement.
{"formula": "C15H20N2O3", "space_group": "Cc", "property": "refractive index and optical absorption", "method": {"name": "r²SCAN+rVV10 by independent particles, moved to HSE06's gap, without excitons, local fields, phonons or spin–orbit coupling", "program": "dft", "known_error": "In our tests on three crystals of molecules or rare-gas atoms the refractive index was 6 to 9% too high, partly because their relaxed cells are denser than the measured ones."}, "notes": ["Local fields, which are strong in a molecule or a molecular ion, would lower the index most along its bonds, and can halve the birefringence, though they hardly changed a carbonate's.", "The onsets rest on HSE06's gap, which is too narrow in such crystals, and leave out excitons, which lower a real edge and so take back much of that error, or reverse it. In our two tests, that gap lay 0.3 and 0.4 eV above the measured edge of absorption.", "The remaining notes are on the crystal's structure and ground state.", "In a crystal of molecules, the gap in r²SCAN+rVV10 was typically 35 to 45% narrower than by G₀W₀ in our tests."], "values": {"refractive_index_at_long_wavelengths": 1.74, "electronic_permittivity": 3.02, "refractive_index_at_589_nm": 1.78, "refractive_index_at_589_nm_by_polarisation": {"along b": 1.53, "at 10° from a": 1.81, "nearly perpendicular to the ab plane": 1.98}, "birefringence_at_long_wavelengths": 0.387, "birefringence_at_589_nm": 0.446, "abbe_number": 22, "onset_of_direct_absorption_at_1_per_μm_eV": 4.55, "onset_above_band_gap_eV": 0.01, "onset_of_direct_absorption_at_10_per_μm_eV": 4.58, "direct_absorption_at_589_nm_per_μm": 0, "efficiency_of_an_ideal_solar_cell_0.5_μm_thick_by_direct_absorption_percent": 0.0}, "structure": {"cell": {"a": 6.545, "b": 12.605, "c": 16.529, "beta": 94.12}, "sites": [["C", "4a", 0, 0.0566, 0], ["C", "4a", 0.0104, 0.374, 0.2728], ["C", "4a", 0.0484, 0.3854, 0.3546], ["C", "4a", 0.0642, 0.3381, 0.9225], ["C", "4a", 0.0972, 0.3406, 0.7775], ["C", "4a", 0.1372, 0.3979, 0.5245], ["C", "4a", 0.1648, 0.3323, 0.007], ["C", "4a", 0.1839, 0.3313, 0.8562], ["C", "4a", 0.2504, 0.4069, 0.3879], ["C", "4a", 0.2674, 0.1368, 0.3293], ["C", "4a", 0.2912, 0.1298, 0.1782], ["C", "4a", 0.3554, 0.4034, 0.2509], ["C", "4a", 0.3537, 0.1469, 0.4081], ["C", "4a", 0.3868, 0.1423, 0.2628], ["C", "4a", 0.4039, 0.4165, 0.3319], ["H", "4a", 0.0618, 0.0687, 0.8522], ["H", "4a", 0.06, -0.0094, 0.9664], ["H", "4a", 0.0265, 0.4632, 0.5235], ["H", "4a", 0.0568, 0.3236, 0.5108], ["H", "4a", 0.0559, 0.1649, 0.5869], ["H", "4a", 0.1034, 0.1248, 0.9978], ["H", "4a", 0.1036, 0.1248, 0.3184], ["H", "4a", 0.1303, 0.3681, 0.1593], ["H", "4a", 0.1265, 0.1449, 0.176], ["H", "4a", 0.1919, 0.3327, 0.7265], ["H", "4a", 0.2114, 0.392, 0.5853], ["H", "4a", 0.2574, 0.1445, 0.4588], ["H", "4a", 0.2953, 0.1556, 0.5934], ["H", "4a", 0.3468, 0.3183, 0.8683], ["H", "4a", 0.312, 0.0488, 0.156], ["H", "4a", 0.3578, 0.1843, 0.1361], ["H", "4a", 0.3596, 0.143, 0.7441], ["H", "4a", 0.4232, 0.1231, 0.8933], ["H", "4a", 0.4702, 0.4062, 0.2068], ["H", "4a", 0.4951, 0.4691, 0.5625], ["O", "4a", 0.0515, 0.3445, 0.0656], ["O", "4a", 0.1752, 0.1529, 0.6252], ["O", "4a", 0.3546, 0.3173, 0.0145], ["N", "4a", 0.1618, 0.3828, 0.2218], ["N", "4a", 0.2939, 0.4169, 0.4679]], "relaxed_in": "r²SCAN+rVV10", "starting_structure": "a measured one from the Crystallography Open Database"}, "ground_state": {"method": "r²SCAN+rVV10", "program": "dft", "energy_above_hull_meV_per_atom": 134, "magnetic_order": "none"}, "notes_on_the_results": {"notes": ["Every transition is moved up by 0.84 eV, which makes the least direct gap 4.55 eV, as in HSE06. That is also its band gap, to within 0.02 eV.", "The transition across r²SCAN+rVV10's least direct gap, at Γ, is weak: its Kane energy 2|p|²/m is 0.02 eV, as a mean over polarisations. The first transition at that point whose mean Kane energy is 1 eV or more lies 0.32 eV higher. But absorption is strong just above that gap, so the transition across the least direct gap doesn't describe the edge.", "The polarisations' onsets lie close together: their spread, from where one reaches 1 per μm to where all do, is 0.01 eV.", "Up to 12 eV, the mean ε₂, smoothed by 0.1 eV, has peaks of 3.9 at 4.7 eV, 3.6 at 5.4 eV, 4.0 at 6.3 eV and 1.3 at 8.2 eV.", "The remaining notes are on the crystal's structure and ground state.", "Its volume ends 6% smaller than in the measured structure from which it began. The calculation leaves out thermal and zero-point expansion."]}, "run_times": {"this_property": ["HSE06 single point with band energies (80 atoms, 9 k-points, bands at 5 k-points): 59 s on 16 vCPUs (AMD EPYC).", "r²SCAN+rVV10 single point with independent-particle optics (80 atoms, 30 k-points, 284 bands, k·p interpolation between the k-points): 62 s on 16 vCPUs (Intel Xeon).", "r²SCAN+rVV10 single point with independent-particle optics (80 atoms, 30 k-points, 1 k-point for the optics, 115 empty bands): 54 s on 16 vCPUs (AMD EPYC).", "Together these used 47 vCPU-minutes."]}}